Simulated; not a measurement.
{"fragment": "Ti(C6H6)", "formula": "TiC6H6", "abbreviations": {"C6H6": "benzene, C6H6"}, "face": "TiN(100)", "about": "Part of a network of reactions for the thermal atomic layer deposition of TiN on itself. The slab was cut from the crystal at rev-vdW-DF2's lattice (a = 4.230 Å), and is 6.4 Å thick, with its lowest 50% of atoms held and N and Ti outermost. In rev-vdW-DF2 it had the lowest surface energy of 6 endings with the film's own formula, of 6 low-index faces that aren't polar, each in its smallest cell. In rev-vdW-DF2's tests of this slab with Cl, CO and an adatom, a finer k-mesh than the energies' moved an energy of adsorption by up to 0.03 eV (1.4%), a wider cell (where the site was the same) by 0.010 eV (0.5%), and more held layers by 0.12 eV (6.2%), where the percentages are of those energies' mean size. Its low work function can bring the program's warning of density in the vacuum, but 7.5 Å more vacuum moved the energies of NH₃, NH₂ and Br by under 0.001 eV (0.1% of their binding). Vibrations are taken on a rigid slab, so by the reduced mass the stretch of a bond to one of its N, other than H's, can be a quarter or more too low.", "method": "Plane-wave PAW DFT. rev-vdW-DF2 made the structures and vibrations, from starts that learned potentials proposed, and r²SCAN+rVV10, optB88-vdW and RPBE are single points on those structures. optB88-vdW is close kin to rev-vdW-DF2, so their agreement shows little, and RPBE has no dispersion, so it binds large fragments too weakly. A star marks what is adsorbed. Each fragment is alone in its cell on a clean face, where a film that grows is crowded and rough. Energies are electronic, with no zero-point energy unless they say so. The slab is Ti48N48, with its lowest 48 atoms held, in a cell of 1.07 nm² by 25 Å, with a dipole correction. Its k-mesh is 2×2 shifted for structures and 3×3 for energies, which are extrapolated from a Gaussian smearing of 0.2 eV. Each energy had a search for lower electronic states. rev-vdW-DF2's also tested for a magnet, and the other methods have spin only where it found one. Free molecules and solids were relaxed in rev-vdW-DF2 too, in cells and meshes of their own, and each method has one cutoff for them and the slab. Atoms count as bonded within 1.22 times the sum of their covalent radii plus 0.1 Å, and hollows of different stacking aren't told apart. Wavenumbers are with the slab held still, so by the reduced mass the stretch of a bond to one of its atoms is too low, by up to about half where that atom is much the lighter.", "search": "The learned potential PET-MAD relaxed 112 starts, which were made by docking it at random sites. It then tried 96 changes to the lowest. Another learned potential relaxed 144 more starts. DFT relaxed 5 of the proposed structures.", "known_errors": ["Against 9 binding energies of H, O and small molecules on Ru, Rh and Ir, derived from measurements, the mean absolute error was 0.33 eV (29% of the mean size) in rev-vdW-DF2, 0.49 (43%) in r²SCAN+rVV10, 0.33 (29%) in optB88-vdW and 0.29 (25%) in RPBE. In rev-vdW-DF2, all of them were too strong. RPBE's error is mostly that of NH₃ and two alkanes, which it binds too weakly or not at all. In rev-vdW-DF2, 7 differences between them of over 0.2 eV (0.61 on average) were 25% off, and 100% had the right sign. So rev-vdW-DF2 missed our pass mark (0.2 eV and 25%, with differences under 50% off and 85% right in sign). Trends between faces are barely tested. No measured case had a halogen, a precursor or a large ligand, or was on Mo or a compound.", "In all 26 whole reactions that were checked against tabulated enthalpies (of metal halides, carbonyls and RuO₄), all four methods put the way from the gaseous precursor to the film too far uphill, by a mean 1.6 to 1.9 eV a molecule (47% to 57% of the mean size). Their spread doesn't show this error, and how it's shared among the steps is unknown.", "A random 75 early fragments were searched again, about three times as hard and from another seed. In rev-vdW-DF2 that found a state over 0.1 eV lower (3% of a mean formation energy) in 6 of them, by at most 0.8 eV. The larger ones among them had had about 50 to 65 starts on PET-MAD, where later ones have 112."], "first_starts_that_became_something_else_on_PET-MAD": {"TiH(cyclo[CCHCHCHCHCH])*": 1, "Ti([CH]1[CH][CH]2[CH][CH]2[CH]1)*": 1}, "formation_energy_eV": {"reaction": "Ti(solid) + 6 CH4(g) → Ti(C6H6)* + 9 H2(g)", "rev-vdW-DF2": 6.15, "r²SCAN+rVV10": 6.91, "optB88-vdW": 5.98, "RPBE": 7.86, "range": "1.88 eV, 28% of their mean size (0.93 eV without RPBE)", "signs": "agree"}, "in_rev-vdW-DF2": {"bonded": "Ti to 1 N and 4 Ti", "bonds_to_the_slab_Å": {"Ti1–N(s)": [1.9], "Ti1–Ti(s)": [2.78, 2.94, 2.98, 3.11]}, "own_bonds_Å": {"Ti1–C2": 2.36, "Ti1–C4": 2.2, "C2–C4": 1.44, "Ti1–C6": 2.33, "C4–C6": 1.46, "Ti1–C8": 2.38, "C6–C8": 1.39, "Ti1–C10": 2.28, "C8–C10": 1.43, "Ti1–C12": 2.36, "C2–C12": 1.39, "C10–C12": 1.44}, "bader_charge_e": 0.38, "bader_charges_e": {"Ti1": 1.1, "C2": -0.1, "C4": -0.25, "C6": -0.13, "C8": -0.1, "C10": -0.2, "C12": -0.12}, "work_function_eV": {"clean": 3.17, "with_it": 3.29}, "d_band_centre_of_the_bonded_atoms_when_clean_eV": 0.79, "largest_move_of_a_slab_atom_Å": 0.11, "wavenumbers_cm-1": "35 46 52 117 123 164 316 336 346 360 392 588 598 601 721 756 793 800 879 913 928 953 992 1002 1067 1122 1139 1301 1315 1375 1399 1448 1499 3071 3078 3080 3094 3097 3123", "poses_and_their_eV_above_it_on_the_structures_mesh": [["Ti to 1 N and 4 Ti", 0.0], ["Ti to 2 N and 2 Ti", 0.08]], "structure_Å": "Ti1 0.00 0.00 1.86; C2 -1.57 0.96 3.33; H3 -2.30 1.75 3.13; C4 -1.88 -0.39 2.93; H5 -2.90 -0.65 2.64; C6 -0.98 -1.42 3.42; H7 -1.26 -2.47 3.31; C8 0.26 -1.08 3.96; H9 0.95 -1.88 4.25; C10 0.69 0.28 4.01; H11 1.66 0.54 4.43; C12 -0.31 1.30 3.81; H13 -0.06 2.34 4.00; Ti(s) 2.36 0.44 -0.11; Ti(s) -1.95 -0.42 -0.08; Ti(s) 0.64 -2.14 -0.10; Ti(s) -0.22 2.17 -0.11; N(s) 0.22 0.02 -0.03"}, "run_times": ["a search for a fragment's poses with the learned potential PET-MAD (109 atoms): 695 s on 16 vCPUs (AMD EPYC).", "relaxations with a learned potential, and not DFT (109 atoms): 19 s on one shared H100.", "rev-vdW-DF2 relaxation of a slab, 6 runs (96 to 109 atoms): 72 to 3,835 s each on 16 vCPUs (AMD EPYC, Intel Xeon).", "rev-vdW-DF2 single point on a slab, with a search for lower electronic states, 4 runs (96 to 109 atoms): 53 to 1,007 s each on 16 vCPUs (AMD EPYC, Intel Xeon).", "r²SCAN+rVV10 single point on a slab, with a search for lower electronic states, 2 runs (96 to 109 atoms): 141 to 330 s each on 16 vCPUs (AMD EPYC, Intel Xeon).", "optB88-vdW single point on a slab, with a search for lower electronic states, 2 runs (96 to 109 atoms): 53 to 92 s each on 16 vCPUs (AMD EPYC, Intel Xeon).", "RPBE single point on a slab, with a search for lower electronic states, 2 runs (96 to 109 atoms): 125 to 147 s each on 16 vCPUs (Intel Xeon).", "rev-vdW-DF2 force constants of an adsorbate by finite differences in the DFT code, 3 runs (109 atoms): 418 to 1,226 s each on 16 vCPUs (AMD EPYC, Intel Xeon)."]}